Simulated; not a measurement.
{"step": "cyclo[CH(SiCl3)CHCHCHCH]* → (Cp)* + SiCl3*", "abbreviations": {"Cp": "cyclopentadienyl, C5H5"}, "face": "MnP-type RhSi(011)", "about": "Part of a network of reactions for the thermal atomic layer deposition of RhSi on itself. The slab was cut from the crystal at rev-vdW-DF2's lattice (a = 5.570, b = 3.107, c = 6.393 Å), and is 7.0 Å thick, with its lowest 50% of atoms held and Si outermost. In rev-vdW-DF2 it had the lowest surface energy of 38 endings of 9 low-index faces that aren't polar, each in its smallest cell, at chemical potentials midway between those of the film's equilibria with its two neighbouring solids. In rev-vdW-DF2's tests of this slab with Cl, CO and an adatom, a finer k-mesh than the energies' moved an energy of adsorption by up to 0.02 eV (1.2%), and more held layers by 0.05 eV (3.8%), where the percentages are of those energies' mean size. The film is taken to be this form of the crystal, though it may grow in another, or be amorphous.", "method": "Plane-wave PAW DFT in our DFT code. rev-vdW-DF2 made the structures and vibrations, from starts that learned potentials proposed, and r²SCAN+rVV10, optB88-vdW and RPBE are single points on those structures. optB88-vdW is close kin to rev-vdW-DF2, so their agreement shows little, and RPBE has no dispersion, so it binds large fragments too weakly. A star marks what is adsorbed. Each fragment is alone in its cell on a clean face, where a film that grows is crowded and rough. Energies are electronic, with no zero-point energy unless they say so. The slab is Rh48Si48, with its lowest 48 atoms held, in a cell of 1.58 nm² by 25 Å, with a dipole correction. Its k-mesh is 2×2 shifted for structures and 2×2 shifted for energies, which are extrapolated from a Gaussian smearing of 0.2 eV. Each energy had a search for lower electronic states. rev-vdW-DF2's also tested for a magnet, and the other methods have spin only where it found one. Wavenumbers are with the slab held still, so by the reduced mass the stretch of a bond to one of its atoms is too low, by up to about half where that atom is much the lighter. Reactants and products are each at their lowest found, and apart, from runs that aren't among those timed here. For a metal complex that any cycle doses, a whole silane, H2, O2, O3 and N2O, that is only among the forms in which it lands from the gas. Free molecules and solids were relaxed in rev-vdW-DF2 too, in cells and meshes of their own, and each method has one cutoff for them and the slab. Atoms count as bonded within 1.22 times the sum of their covalent radii plus 0.1 Å, and hollows of different stacking aren't told apart.", "search": "The learned potential PET-MAD began 18 scans and 40 guesses with the bonds half made, and refined the lowest, which it also tried at 24 other places. Another learned potential climbed from 32 copies of the lowest tops. DFT tried 4 of the lowest paths, and a lower one may exist. Moves between sites and conformers are taken to be faster than the step. One calculator jumped between all these structures, which is the likely cause of any warning on its trajectory's energy.", "known_errors": ["Against 15 barriers of small molecules on Ru, Rh, Ir and NiAl, derived from measurements (three are those of functionals that match molecular beams, one of them RPBE), the mean absolute error was 0.41 eV (46% of the mean size) in rev-vdW-DF2, 0.50 (55%) in r²SCAN+rVV10, 0.35 (39%) in optB88-vdW and 0.16 (18%) in RPBE. On average rev-vdW-DF2 put the 7 from the gas 0.56 eV (77%) too low, the 5 splittings on the surface 0.29 eV (31%) too low and the 3 recombinations 0.28 eV (22%) too high. In rev-vdW-DF2, 29 differences between them of over 0.2 eV (0.87 on average) were 58% off, and 86% had the right sign. So rev-vdW-DF2 missed our pass mark (0.2 eV and 25%, with differences under 50% off and 85% right in sign). RPBE met it. Trends between faces are barely tested. No measured case had a halogen, a precursor or a large ligand, or was on Mo or a silicide.", "A random 162 steps were searched again on PET-MAD alone, about three times as hard and from another seed. In rev-vdW-DF2 its top was over 0.1 eV lower (about 14% of a typical barrier) in 24, and that much higher in 11. Only 10 of the lower ones were converged saddles that lead to the products, and those were at most 0.5 eV lower.", "As a test of the program alone, VASP made r²SCAN+rVV10 single points on the same structures for 1099 steps of smaller fragments without spin. Its barriers differed from our DFT code's by a mean 0.004 eV (0.6% of their mean size), and by at most 0.03."], "outcome": "The top is a saddle that was converged on DFT's forces, with a negative curvature along its mode. DFT relaxations from its two sides gave the structures before and after it. Those could stop at 0.05 eV/Å, so either may be a shelf and no true minimum.", "top_above_the_reactants_eV": {"rev-vdW-DF2": 1.63, "r²SCAN+rVV10": 1.97, "optB88-vdW": 1.54, "RPBE": 1.75, "range": "0.43 eV, 25% of their mean size (0.43 eV without RPBE)"}, "top_above_the_free_molecule_eV": {"rev-vdW-DF2": -0.11, "r²SCAN+rVV10": 0.01, "optB88-vdW": -0.22, "RPBE": 1.27, "range": "1.49 eV, 370% of their mean size (0.23 eV without RPBE)", "signs": "differ, but only by RPBE's"}, "reaction_energy_eV": {"rev-vdW-DF2": -0.32, "r²SCAN+rVV10": -0.27, "optB88-vdW": -0.31, "RPBE": 0.12, "range": "0.44 eV, 173% of their mean size (0.05 eV without RPBE)", "signs": "differ, but only by RPBE's"}, "rates": {"about": "By transition-state theory, at kT/h over the highest in free energy of the top and the two sides, with no tunnelling, diffusion or count of equivalent paths. Where two fragments meet, a constant is per site, and is to be multiplied by both coverages. The adsorbate's atoms vibrate harmonically on a rigid slab, with imaginary modes and those under 50 cm⁻¹ raised to that, which understates the entropy of what is loosely bound.", "°C": [200, 300, 400], "forward": {"rev-vdW-DF2_zero_point_change_to_the_top_eV": -0.1, "rev-vdW-DF2_prefactor_over_the_top_at_300_°C_per_s": "1.6e+14", "log10_rate_constant_per_s": {"rev-vdW-DF2": [-2.2, 0.8, 2.9], "r²SCAN+rVV10": [-5.8, -2.2, 0.3], "optB88-vdW": [-1.3, 1.5, 3.5], "RPBE": [-3.5, -0.3, 2.0], "range": [4.5, 3.7, 3.2], "range_without_RPBE": [4.5, 3.7, 3.2]}}, "backward": {"rev-vdW-DF2_zero_point_change_to_the_top_eV": -0.06, "rev-vdW-DF2_prefactor_over_the_top_at_300_°C_per_s": "6.1e+12", "log10_rate_constant_per_s": {"rev-vdW-DF2": [-7.3, -3.8, -1.3], "r²SCAN+rVV10": [-10.4, -6.4, -3.5], "optB88-vdW": [-6.3, -3.0, -0.6], "RPBE": [-3.9, -1.0, 1.1], "range": [6.5, 5.4, 4.6], "range_without_RPBE": [4.1, 3.4, 2.9]}}, "from_the_gas": {"about": "Of an ideal gas that is trapped at every collision, and then either leaves or takes this step, on 15 sites a nm².", "collisions_per_site_and_s_at_10_Pa": [5700.0, 5200.0, 4800.0], "log10_chance_per_collision": {"rev-vdW-DF2": [-3.7, -3.8, -3.9], "r²SCAN+rVV10": [-5.0, -4.9, -4.7], "optB88-vdW": [-2.5, -2.8, -3.0], "RPBE": [-18.5, -16.0, -14.2], "range": [16.0, 13.2, 11.2], "range_without_RPBE": [2.5, 2.1, 1.7]}}}, "in_rev-vdW-DF2": {"apart": {"cyclo[CH(SiCl3)CHCHCHCH]*": "C to 1 Si (×2); C to 1 Rh (×2)", "(Cp)*": "C to 1 Si", "SiCl3*": "Si to 1 Rh"}, "along_the_path": {"before": {"eV_against_the_top_on_the_structures_mesh": -1.41, "parting_Si2–C5_Å": 1.87, "bonded": "C to 1 Si (×2)"}, "top": {"eV_against_the_top_on_the_structures_mesh": 0.0, "parting_Si2–C5_Å": 2.59, "bonded": "Cl to 1 Si; C to 1 Si (×2)"}, "after": {"eV_against_the_top_on_the_structures_mesh": -0.8, "parting_Si2–C5_Å": 4.93, "bonded": "Cl to 1 Si (×2); Cl to 1 Rh; C to 1 Si"}}, "at_the_top": {"bonds_to_the_slab_Å": {"Cl1–Si(s)": [2.31], "C7–Si(s)": [2.08], "C13–Si(s)": [2.06]}, "own_bonds_Å": {"Cl1–Si2": 2.48, "Si2–Cl3": 2.11, "Si2–Cl4": 2.12, "C5–C7": 1.47, "C7–C9": 1.48, "C9–C11": 1.36, "C5–C13": 1.47, "C11–C13": 1.48}, "bader_charge_e": -1.24, "bader_charges_e": {"Cl1": -0.67, "Si2": 1.59, "Cl3": -0.71, "Cl4": -0.73, "C5": -0.11, "C7": -0.41, "C9": -0.03, "C11": -0.04, "C13": -0.45}, "work_function_eV": {"clean": 4.84, "with_it": 4.98}, "largest_move_of_a_slab_atom_Å": 0.22, "wavenumbers_cm-1": "113i 27 44 52 65 71 95 116 129 139 167 178 183 220 230 299 430 462 561 593 739 747 791 842 861 894 904 952 971 999 1005 1088 1201 1242 1265 1340 1504 2926 3017 3031 3113 3132", "structure_Å": "Cl1 0.00 0.00 2.38; Si2 -0.40 2.06 3.69; Cl3 0.10 1.20 5.55; Cl4 1.37 3.11 3.15; C5 -1.94 3.19 1.94; H6 -1.26 2.51 1.39; C7 -3.37 2.94 2.16; H8 -3.69 1.97 2.54; C9 -3.87 4.18 2.79; H10 -4.88 4.30 3.17; C11 -2.90 5.14 2.77; H12 -3.02 6.16 3.12; C13 -1.69 4.63 2.11; H14 -0.69 4.96 2.45; Si(s) 0.51 -0.18 0.14; Si(s) -4.10 2.84 0.21; Si(s) -1.73 5.33 0.18"}}, "notes": ["cyclo[CH(SiCl3)CHCHCHCH]* is taken as it lands from the gas, with no full bond from its Si to the slab. A form with one may be much lower, and may be the one in which it lands on another face."], "run_times": ["a search for a fragment's poses with the learned potential PET-MAD (110 atoms): 951 s on 16 vCPUs (AMD EPYC).", "a search for a step's saddles with the learned potential PET-MAD (110 atoms): 2,410 s on 16 vCPUs (Intel Xeon).", "rev-vdW-DF2 search for a saddle and its ends in our DFT code, with the learned potential PET-MAD choosing the steps, 2 runs (110 atoms): 714 to 1,224 s each on 16 vCPUs (AMD EPYC).", "rev-vdW-DF2 relaxation of a slab in our DFT code (96 atoms): 34 s on 16 vCPUs (AMD EPYC).", "rev-vdW-DF2 single point on a slab in our DFT code, with a search for lower electronic states, 3 runs (96 to 110 atoms): 30 to 267 s each on 16 vCPUs (AMD EPYC).", "r²SCAN+rVV10 single point on a slab in our DFT code, with a search for lower electronic states, 2 runs (96 to 110 atoms): 138 to 742 s each on 16 vCPUs (AMD EPYC, Intel Xeon).", "optB88-vdW single point on a slab in our DFT code, with a search for lower electronic states, 2 runs (96 to 110 atoms): 26 to 47 s each on 16 vCPUs (AMD EPYC).", "RPBE single point on a slab in our DFT code, with a search for lower electronic states, 2 runs (96 to 110 atoms): 19 to 33 s each on 16 vCPUs (AMD EPYC).", "searches for saddles and their ends with a learned potential, and not DFT (110 atoms): 32 s on one shared H100.", "rev-vdW-DF2 force constants of an adsorbate by finite differences in our DFT code, 3 runs (110 atoms): 524 to 686 s each on 16 vCPUs (AMD EPYC)."]}